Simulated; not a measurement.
{"formula": "TmPdZn", "space_group": "P-62m", "property": "plasma frequency and Fermi velocity", "method": {"name": "r²SCAN", "program": "Our DFT code and BoltzTraP2 26.3.1", "known_error": "In our tests on 28 metals, its plasma frequencies missed the measured ones by 13% in the median and were mostly too high, most of all in the magnets Fe and FeSn, at 1.7 and 2.6 times the measured."}, "notes": ["BoltzTraP2 interpolated the bands from 1750 irreducible k-points. The sums over the Fermi surface are at 300 K, without spin–orbit coupling. The plasma frequency is Drude's, unscreened. All electrons are taken to have one mean free path λ, which isn't calculated. Correlations that make electrons heavier are left out.", "The remaining notes are on the crystal's structure and ground state.", "A real form can lie above another if it is made at high pressure or temperature. DFT can also misrank two forms, as r²SCAN puts rutile above anatase, and hcp Co above bcc.", "Tm is calculated as trivalent, with its 4f electrons held in the core, so their moment and levels are left out. Its PAW file is pslibrary's, regenerated with an added f projector that was set by agreement with VASP."], "caution": "The crystal's structure or ground state is in some doubt; see the notes after the results.", "values": {"plasma_frequency_eV": 3.98, "rms_fermi_velocity_1e5_m_per_s": 4.08, "resistivity_times_mean_free_path_1e-16_ohm_m2": 14.5, "lowest_plasma_frequency_eV": 3.42, "highest_plasma_frequency_eV": 4.91, "resistivity_times_mean_free_path_along_best_axis_1e-16_ohm_m2": 9.4, "resistivity_times_mean_free_path_along_worst_axis_1e-16_ohm_m2": 19.8}, "structure": {"cell": {"a": 7.178, "c": 3.777}, "sites": [["Tm", "3f", 0.4039, 0, 0], ["Pd", "1a", 0, 0, 0], ["Pd", "2d", "1/3", "2/3", 0.5], ["Zn", "3g", 0.7469, 0, 0.5]], "relaxed_in": "r²SCAN", "starting_structure": "a calculated one from the Materials Project"}, "ground_state": {"method": "r²SCAN", "program": "our DFT code", "energy_above_hull_meV_per_atom": 15, "magnetic_order_without_4f_moments": "none"}, "notes_on_the_results": {"notes": ["The plasma frequency is 3.42 eV in the ab plane and 4.91 along c, with a root mean square of 3.98. On their own k-mesh, these sums have 0.68 states per eV and atom at the Fermi level.", "The resistivity times λ is 19.8 × 10⁻¹⁶ Ω m² in the ab plane and 9.40 along c, with a harmonic mean of 14.5.", "The remaining notes are on the crystal's structure and ground state.", "The crystal lies 15 meV per atom above another structure of this formula, one from the Materials Project in space group Pnma."]}, "run_times": {"this_property": ["Our DFT code, r²SCAN single point with band energies, 2 runs (9 atoms, 396 k-points): 34 s (bands at 56 k-points) and 45 s (bands at 108 k-points) on 4 vCPUs (AMD EPYC).", "Our DFT code, r²SCAN single point with band energies, 8 runs (9 atoms, 396 k-points): from 18 s (bands at 273 k-points) to 33 s (bands at 875 k-points) on 16 vCPUs (AMD EPYC), summing to 3.3 min.", "BoltzTraP2, band interpolation and Boltzmann transport, 5 runs (9 atoms, 6 bands): from 6 s (56 irreducible k-points) to 35 s (1,750 irreducible k-points) on 4 vCPUs (AMD EPYC), summing to 66 s.", "Together these used 62 vCPU-minutes."]}}